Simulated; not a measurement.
{"fragment": "SiI2OC(CH3)(CHC(CH3)(O))", "formula": "SiC5H7O2I2", "face": "NiSi(111)", "about": "Part of a network of reactions for the thermal atomic layer deposition of NiSi on itself. The slab was cut from the crystal at rev-vdW-DF2's lattice (a = 5.156, b = 3.364, c = 5.600 Å), and is 8.2 Å thick, with its lowest 57% of atoms held and Ni and Si outermost. In rev-vdW-DF2 it had the lowest surface energy, by only 1 to 3%, of 39 endings of 9 low-index faces that aren't polar, each in its smallest cell, at chemical potentials midway between those of the film's equilibria with its two neighbouring solids. In rev-vdW-DF2's tests of this slab with Cl, CO and an adatom, a finer k-mesh than the energies' moved an energy of adsorption by up to 0.01 eV (0.8%), a wider cell (where the site was the same) by 0.009 eV (0.7%), and more held layers by 0.03 eV (2.3%), where the percentages are of those energies' mean size.", "method": "Plane-wave PAW DFT. rev-vdW-DF2 made the structures and vibrations, from starts that learned potentials proposed, and r²SCAN+rVV10, optB88-vdW and RPBE are single points on those structures. optB88-vdW is close kin to rev-vdW-DF2, so their agreement shows little, and RPBE has no dispersion, so it binds large fragments too weakly. A star marks what is adsorbed. Each fragment is alone in its cell on a clean face, where a film that grows is crowded and rough. Energies are electronic, with no zero-point energy unless they say so. The slab is Ni56Si64, with its lowest 68 atoms held, in a cell of 1.54 nm² by 25 Å, with a dipole correction. Its k-mesh is 2×2 shifted for structures and 3×3 shifted for energies, which are extrapolated from a Gaussian smearing of 0.2 eV. Each energy had a search for lower electronic states. rev-vdW-DF2's also tested for a magnet, and the other methods have spin only where it found one. Free molecules and solids were relaxed in rev-vdW-DF2 too, in cells and meshes of their own, and each method has one cutoff for them and the slab. Atoms count as bonded within 1.22 times the sum of their covalent radii plus 0.1 Å, and hollows of different stacking aren't told apart. Wavenumbers are with the slab held still, so by the reduced mass the stretch of a bond to one of its atoms is too low, by up to about half where that atom is much the lighter.", "search": "The learned potential PET-MAD relaxed 112 starts, which were made by docking it at random sites. It then tried 96 changes to the lowest. Another learned potential relaxed 144 more starts. DFT relaxed 4 of the proposed structures.", "known_errors": ["Against 9 binding energies of H, O and small molecules on Ru, Rh and Ir, derived from measurements, the mean absolute error was 0.33 eV (29% of the mean size) in rev-vdW-DF2, 0.49 (43%) in r²SCAN+rVV10, 0.33 (29%) in optB88-vdW and 0.29 (25%) in RPBE. In rev-vdW-DF2, all of them were too strong. RPBE's error is mostly that of NH₃ and two alkanes, which it binds too weakly or not at all. In rev-vdW-DF2, 7 differences between them of over 0.2 eV (0.61 on average) were 25% off, and 100% had the right sign. So rev-vdW-DF2 missed our pass mark (0.2 eV and 25%, with differences under 50% off and 85% right in sign). Trends between faces are barely tested. No measured case had a halogen, a precursor or a large ligand, or was on Mo or a compound.", "A random 75 early fragments were searched again, about three times as hard and from another seed. In rev-vdW-DF2 that found a state over 0.1 eV lower (3% of a mean formation energy) in 6 of them, by at most 0.8 eV. The larger ones among them had had about 50 to 65 starts on PET-MAD, where later ones have 112."], "first_starts_that_became_something_else_on_PET-MAD": {"SiIOC(CH3)(CHC(CH3)(O))* + I*": 24, "cyclo[C(CH3)CHC(CH3)OSiIO]* + I*": 6, "SiOC(CH3)(CHC(CH3)(O))* + 2 I*": 6, "CH3CCHC(CH3)O* + SiI2O*": 1, "others": 3}, "formation_energy_eV": {"reaction": "5 CH4(g) + 2 H2O(g) + SiH4(g) + 2 HI(g) → SiI2OC(CH3)(CHC(CH3)(O))* + 11.5 H2(g)", "rev-vdW-DF2": 0.55, "r²SCAN+rVV10": 0.8, "optB88-vdW": 0.3, "RPBE": 3.86, "range": "3.56 eV, 258% of their mean size (0.50 eV without RPBE)", "signs": "agree"}, "in_rev-vdW-DF2": {"bonded": "C to 1 Ni (×2); O to 1 Si; C to 1 Si; Si to 1 Si", "bonds_to_the_slab_Å": {"C5–Ni(s)": [2.33], "O6–Si(s)": [1.7], "C7–Ni(s)": [2.26], "C9–Si(s)": [1.97], "Si15–Si(s)": [2.32]}, "own_bonds_Å": {"C1–C5": 1.5, "C5–O6": 1.4, "C5–C7": 1.39, "C7–C9": 1.53, "C9–C10": 1.52, "C9–O14": 1.44, "O14–Si15": 1.64, "Si15–I16": 2.49, "Si15–I17": 2.5}, "bader_charge_e": -1.57, "bader_charges_e": {"C1": 0.04, "C5": 0.43, "O6": -1.32, "C7": -0.11, "C9": -0.05, "C10": 0.03, "O14": -1.36, "Si15": 1.52, "I16": -0.47, "I17": -0.48}, "work_function_eV": {"clean": 4.92, "with_it": 4.79}, "d_band_centre_of_the_bonded_atoms_when_clean_eV": -2.01, "largest_move_of_a_slab_atom_Å": 0.33, "poses_and_their_eV_above_it_on_the_structures_mesh": [["C to 1 Ni (×2); O to 1 Si; C to 1 Si; Si to 1 Si", 0.0], ["C to 1 Si (×2); O to 1 Si; Si to 1 Ni", 0.09]], "structure_Å": "C1 0.00 0.00 2.71; H2 -0.30 -1.05 2.81; H3 0.97 0.05 2.18; H4 0.15 0.43 3.71; C5 -1.05 0.81 2.00; O6 -0.63 2.11 1.69; C7 -2.38 0.43 1.97; H8 -2.60 -0.56 2.36; C9 -3.61 1.32 1.81; C10 -3.49 2.68 2.49; H11 -3.37 2.51 3.57; H12 -4.41 3.26 2.32; H13 -2.63 3.25 2.13; O14 -4.74 0.70 2.44; Si15 -5.81 -0.52 2.20; I16 -7.86 0.23 3.38; I17 -4.93 -2.59 3.31; Ni(s) -1.61 0.02 -0.12; Si(s) -0.36 2.09 0.01; Si(s) -3.67 1.19 -0.16; Si(s) -6.16 -1.03 -0.04"}, "doubts": ["Some of these results are doubtful; see the notes after them."], "notes_on_the_results": {"doubts": ["In DFT 2 of its 4 starts didn't stay whole, and the lowest of those became cyclo[C(CH3)CHC(CH3)OSiIO]* + I*, so this minimum may be a high and short-lived one, whose energy is no guide to how strongly the face binds it."]}, "run_times": ["a search for a fragment's poses with the learned potential PET-MAD (137 atoms): 2,802 s on 16 vCPUs (Intel Xeon).", "relaxations with a learned potential, and not DFT (137 atoms): 38 s on one shared H100.", "rev-vdW-DF2 relaxation of a slab, 5 runs (120 to 137 atoms): 55 to 1,427 s each on 16 vCPUs (AMD EPYC, Intel Xeon).", "rev-vdW-DF2 single point on a slab, with a search for lower electronic states, 4 runs (120 to 137 atoms): 33 to 584 s each on 16 vCPUs (AMD EPYC).", "r²SCAN+rVV10 single point on a slab, with a search for lower electronic states, 2 runs (120 to 137 atoms): 328 to 370 s each on 16 vCPUs (AMD EPYC).", "optB88-vdW single point on a slab, with a search for lower electronic states, 2 runs (120 to 137 atoms): 115 to 185 s each on 16 vCPUs (AMD EPYC, Intel Xeon).", "RPBE single point on a slab, with a search for lower electronic states, 2 runs (120 to 137 atoms): 73 to 318 s each on 16 vCPUs (AMD EPYC, Intel Xeon).", "rev-vdW-DF2 force constants of an adsorbate by finite differences in the DFT code, 3 runs (137 atoms): 618 to 2,969 s each on 16 vCPUs (AMD EPYC, Intel Xeon)."]}